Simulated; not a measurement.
{"formula": "NpOBr2", "space_group": "Cm", "property": "relaxed structure and formation energy", "method": {"name": "r²SCAN+rVV10", "program": "dft", "known_error": "On compounds of Pa to Cm in our tests, with or without rVV10, it missed over 50 measured formation enthalpies by 0.07 to 0.08 eV per atom and 147 volumes by 2.2% on average."}, "notes": ["A learned potential took the relaxation's first steps, and DFT finished it. No distortion of lower symmetry was looked for, except any that an order of spins or orbitals brings, so the crystal may be unstable against one.", "The values with spin–orbit coupling rest on a further run, with no atom moved and the spins started along c. All the others leave it out. With Pa to Cm we haven't tested the coupling's effect on the formation energy against measurement, and it can differ much between functionals and between programs.", "The hull is built from a list of measured and predicted phases of these elements, in the same method. Most of those were relaxed by a learned potential and then loosely by DFT, which in a few left the potential's cell as it was.", "In our tests the cohesive energies of Th to Cm missed by up to 1 eV per atom.", "A label such as Br1 counts that element's sites, in the structure's order.", "The formation energy is relative to α-Np, O₂ molecules and solid Br₂.", "Our list of phases has no other structure of this formula, so none was compared.", "A partly filled 5f shell has several states in r²SCAN, and a calculation can end in one that is up to 0.1 eV per atom above the lowest, with another gap and another ranking of the magnetic orders.", "The moments on neptunium are the spins alone, without the orbital moment, which opposes the spin and is usually as large or larger. The real moments on neptunium, and their order, may be quite different, or they may vanish.", "Neptunium has no stable isotope, so this crystal is radioactive.", "Its gap is called direct or indirect in the zone of the magnetic cell, which is twice as large as the crystal's primitive cell and folds its bands. r²SCAN puts the filled 5f levels of neptunium too high and the empty ones too low, so the real gap may be much wider than r²SCAN's, as it was by 1.5 to 2 eV in our tests of three dioxides.", "With spin–orbit coupling a gap in r²SCAN+rVV10 is usually too narrow, so it needn't be nearer the real one than the gap without.", "r²SCAN+rVV10 can choose the wrong magnetic order, or give one to a crystal that really has none."], "caution": "Some of these results are doubtful; see the notes after them.", "values": {"formation_energy_eV_per_atom": -2.391, "energy_above_hull_meV_per_atom": 0, "cohesive_energy_eV_per_atom": 5.07, "band_gap_eV": 0.99, "gap_is_direct": false, "least_direct_gap_eV": 1.05, "density_g_per_cm3": 7.27, "volume_Å3_per_atom": 23.56, "magnetic_order": "antiferromagnetic", "kind_of_order_is_decided_in_this_method": true, "net_moment_μB_per_formula_unit": 0.0, "formation_energy_with_spin_orbit_eV_per_atom": -2.385, "band_gap_with_spin_orbit_eV": 0.87, "dimensions_of_bonding": 2, "is_polar": true, "nearest_neighbours_Å": {"Np–O": 2.1, "Np–Br": 3.04}, "neighbours": {"Np": "3 O (1 at 2.10 and 2 at 2.31 Å) and 6 Br (4 at 3.04, 1 at 3.06 and 1 at 3.07 Å)", "O": "3 Np (1 at 2.10 and 2 at 2.31 Å)", "Br1": "3 Np (2 at 3.04 and 1 at 3.07 Å)", "Br2": "3 Np (2 at 3.04 and 1 at 3.06 Å)"}, "shortest_distances_of_other_pairs_Å": {"Np–Np": 3.85}, "lowest_mixture_of_other_formulas": [{"formula": "NpBr4", "space_group": "I4_1/a", "share_of_atoms": 0.625, "formation_energy_eV_per_atom": -1.599, "structure_is_by_analogy": true}, {"formula": "NpO2", "space_group": "Fm-3m", "share_of_atoms": 0.375, "formation_energy_eV_per_atom": -3.705, "structure_is_from": "the Materials Project"}], "energy_above_that_mixture_meV_per_atom": -2}, "structure": {"cell": {"a": 6.604, "b": 3.942, "c": 7.579, "beta": 107.23}, "sites": [["Np", "2a", 0, 0, 0], ["O", "2a", 0.3177, 0, 1], ["Br", "2a", 0.5598, 0, 0.7148], ["Br", "2a", 0.7537, 0, 0.285]], "relaxed_in": "r²SCAN+rVV10", "before_relaxation": {"source": "a calculated one from the Alexandria database", "space_group": "Cm", "cell": {"a": 6.648, "b": 3.837, "c": 8.325, "beta": 104.53}, "sites": [["Np", "2a", 0, 0, 0], ["O", "2a", 0.3334, 0, 1], ["Br", "2a", 0.5838, 0, 0.7373], ["Br", "2a", 0.7492, 0, 0.2627]]}}, "notes_on_the_results": {"notes": ["Through its 3 O and 6 Br, Np shares faces with 6 Np.", "The strongest bonds, judged by their lengths, form layers, and the shortest contact between those is Br–Br at 3.83 Å.", "Against the structure on which the magnetic orders were first compared, the lowest one's relaxation strains the crystal by up to 3.5% and shifts atoms by up to 0.09 Å."]}, "run_times": {"relaxation_and_ground_state": ["The learned potential PET-OMat, first guess at the structure, which DFT may not use (4 atoms): 10 s on 4 vCPUs (AMD EPYC).", "r²SCAN+rVV10 single point, 12 runs: from 30 s (4 atoms, 200 k-points, spin-polarised, light settings) to 1.7 min (4 atoms, 288 k-points, spin-polarised, light settings) on 4 vCPUs (Intel Xeon), summing to 13 min.", "r²SCAN+rVV10 single point, 6 runs (spin-polarised, light settings): from 12 s (8 atoms, 96 k-points) to 49 s (16 atoms, 48 k-points) on 16 vCPUs (Intel Xeon), summing to 3.4 min.", "r²SCAN+rVV10 relaxation, 8 runs (spin-polarised): from 43 s (8 atoms, 128 k-points, 2 steps) to 5.4 min (8 atoms, 96 k-points, 14 steps) on 16 vCPUs (Intel Xeon), summing to 18 min.", "r²SCAN+rVV10 single point with band energies, 2 runs (8 atoms, 200 k-points, spin-polarised): 46 s (bands at 38 k-points) and 62 s (bands at 184 k-points) on 16 vCPUs (Intel Xeon).", "r²SCAN+rVV10 single point with band energies (8 atoms, 64 k-points, bands at 11 k-points, spin-polarised): 73 s on 4 vCPUs (Intel Xeon).", "r²SCAN+rVV10+SOC single point with band energies, 2 runs (8 atoms, 64 k-points): 2.2 min (bands at 11 k-points) and 5.9 min (with a search for the band edges over many further k-points) on 16 vCPUs (Intel Xeon).", "Together these used 9.4 vCPU-hours."]}}